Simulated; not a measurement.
{"formula": "La8As3P4", "space_group": "C2/m", "property": "plasma frequency and Fermi velocity", "method": {"name": "r²SCAN+rVV10", "program": "The DFT code and BoltzTraP2 26.3.1", "known_error": "In our tests on 28 metals, its plasma frequencies missed the measured ones by 13% in the median and were mostly too high, most of all in the magnets Fe and FeSn, at 1.7 and 2.6 times the measured."}, "notes": ["BoltzTraP2 interpolated the bands from 150 irreducible k-points. The sums over the Fermi surface are at 300 K, without spin–orbit coupling. The plasma frequency is Drude's, unscreened. All electrons are taken to have one mean free path λ, which isn't calculated. Correlations that make electrons heavier are left out.", "These are the figures of the magnetic order that is given, and can change much with that order."], "caution": "The crystal's structure or ground state is in some doubt; see the notes after the results.", "structure": {"cell": {"a": 12.138, "b": 12.141, "c": 8.574, "beta": 134.9}, "sites": [["La", "4g", 0, 0.2517, 0], ["La", "4h", 0, 0.2566, 0.5], ["La", "4i", 0.2584, 0, 0.5043], ["La", "4i", 0.2591, 0, 0.014], ["As", "2a", 0, 0, 0], ["As", "4e", 0.25, 0.25, 0], ["P", "2b", 0, 0.5, 0], ["P", "2d", 0, 0.5, 0.5], ["P", "4f", 0.25, 0.25, 0.5]], "relaxed_in": "r²SCAN+rVV10", "starting_structure": "a calculated one from the Alexandria database"}, "values": {"plasma_frequency_eV": 2.32, "rms_fermi_velocity_1e5_m_per_s": 3.95, "resistivity_times_mean_free_path_1e-16_ohm_m2": 39.5, "lowest_plasma_frequency_eV": 2.28, "highest_plasma_frequency_eV": 2.36, "resistivity_times_mean_free_path_along_best_axis_1e-16_ohm_m2": 38.2, "resistivity_times_mean_free_path_along_worst_axis_1e-16_ohm_m2": 40.8, "spin_polarisation_of_current_percent": -12}, "ground_state": {"method": "r²SCAN+rVV10", "program": "dft", "energy_above_hull_meV_per_atom": 20, "magnetic_order": "ferromagnetic", "kind_of_order_is_decided_in_this_method": false}, "notes_on_the_results": {"notes": ["The plasma frequency is 2.36 eV along c, 2.31 along b and 2.28 normal to the bc plane, with a root mean square of 2.32.", "The resistivity times λ is 38.2 × 10⁻¹⁶ Ω m² at 3° from c, 39.7 along b and 40.8 at 3° from the normal to the bc plane, with a harmonic mean of 39.5.", "The mean plasma frequency is 1.54 eV for the majority spin and 1.73 eV for the minority spin, which add in squares. In these sums the two spins have 0.21 and 0.19 states per eV and atom, with root-mean-square velocities of 3.62 and 4.29 × 10⁵ m/s. With one relaxation time, the current's spin polarisation is 12%, in favour of the minority spin.", "The remaining notes are on the crystal's structure and ground state.", "The magnetic order is undecided, since a rougher run with opposed spins, which are slight within the atomic spheres, ended near or below parallel spins and wasn't followed up. DFT often gives a metal weak moments that the real one lacks, so this one's may not be real."]}, "run_times": {"this_property": ["r²SCAN+rVV10 single point with band energies, 3 runs (15 atoms, 192 k-points, spin-polarised): from 75 s (bands at 60 k-points) to 3.0 min (bands at 320 k-points) on 16 vCPUs (AMD EPYC), summing to 6.2 min.", "BoltzTraP2, band interpolation and Boltzmann transport, 2 runs (15 atoms, 7 bands): 4 s (60 irreducible k-points) and 5 s (150 irreducible k-points) on 4 vCPUs (AMD EPYC).", "Together these used 1.7 vCPU-hours."]}}